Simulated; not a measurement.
{"formula": "Sc3Rh4Si4", "space_group": "Immm", "property": "electric field gradients and quadrupole couplings", "method": {"name": "r²SCAN", "program": "dft", "known_error": "In our tests on 74 crystals, 83 quadrupole couplings of various elements lay typically 10% from the measured ones, and within 25% four times in five, though small ones can be far off."}, "notes": ["The gradients are for atoms at rest. Vzz is the tensor's principal value of largest size. A coupling is the size of eQVzz/h, for the isotope's tabulated quadrupole moment Q (Stone, IAEA, INDC(NDS)-0833, 2021). A site's number counts its element's sites in the structure's order."], "caution": "Some of these results are doubtful; see the notes after them.", "structure": {"cell": {"a": 3.835, "b": 6.88, "c": 12.95}, "sites": [["Sc", "2a", 0, 0, 0], ["Sc", "4j", 0.5, 0, 0.3752], ["Rh", "8l", 0, 0.3006, 0.3287], ["Si", "4h", 0, 0.1803, 0.5], ["Si", "4i", 0, 0, 0.2202]], "relaxed_in": "r²SCAN", "starting_structure": "a calculated one from the Open Quantum Materials Database"}, "values": {"sites": {"Sc1": {"Vzz_1e21_V_per_m2": -1.77, "asymmetry": 0.08, "Vzz_axis": "along c (towards a neighbouring Si)", "isotope": "45Sc", "quadrupole_coupling_size_MHz": 9.43, "highest_NQR_line_MHz": 2.02}, "Sc2": {"Vzz_1e21_V_per_m2": 1.11, "asymmetry": 0.49, "Vzz_axis": "along b", "isotope": "45Sc", "quadrupole_coupling_size_MHz": 5.91, "highest_NQR_line_MHz": 1.23}, "Rh": {"Vzz_1e21_V_per_m2": -7.44, "asymmetry": 0.56}, "Si1": {"Vzz_1e21_V_per_m2": -2.15, "asymmetry": 0.67}, "Si2": {"Vzz_1e21_V_per_m2": 1.63, "asymmetry": 0.45}}}, "ground_state": {"method": "r²SCAN", "program": "dft", "energy_above_hull_meV_per_atom": 49, "magnetic_order": "none"}, "notes_on_the_results": {"notes": ["At Rh, Si1 and Si2, a coarser mesh of k-points may change the gradient by up to a quarter, or by 0.04 × 10²¹ V/m² where it is small."]}, "run_times": {"this_property": ["r²SCAN single point with electric field gradients (11 atoms, 1,080 k-points): 12 s on 16 vCPUs (AMD EPYC).", "r²SCAN single point with electric field gradients (11 atoms, 540 k-points): 21 s on 4 vCPUs (AMD EPYC).", "Together these used 4.6 vCPU-minutes."]}}